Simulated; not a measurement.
{"fragment": "CH3CHI", "formula": "C2H4I", "covered_by": "CH2CHCHCH2*, 2 in the cell, or 1.8 a nm²", "face": "Mo(110)", "about": "Part of a network of reactions for the thermal atomic layer deposition of Mo on itself. The slab was cut from the crystal at rev-vdW-DF2's lattice (a = 3.149 Å), and is 6.7 Å thick, with its lowest 50% of atoms held. In rev-vdW-DF2's tests of this slab with Cl, CO and an adatom, a finer k-mesh than the energies' moved an energy of adsorption by up to 0.03 eV (1.5%), a wider cell (where the site was the same) by 0.02 eV (0.8%), and more held layers by 0.02 eV (0.9%), where the percentages are of those energies' mean size. ", "method": "Plane-wave PAW DFT in our DFT code. rev-vdW-DF2 made the structures and vibrations, from starts that learned potentials proposed, and r²SCAN+rVV10, optB88-vdW and RPBE are single points on those structures. optB88-vdW is close kin to rev-vdW-DF2, so their agreement shows little. RPBE has no dispersion, so it binds large fragments too weakly, to the slab and to each other. A star marks what is adsorbed. Energies are electronic, with no zero-point energy unless they say so. PET-MAD ran with D3 dispersion. The layer's copies are spectators, and whatever the equation names is added to them. Every structure has that same count, which stay whole on the slab but are arranged anew, and its energy is taken against the layer alone, as its own search arranged it, which needn't be the lowest way. What is added can squeeze the spectators into the rest of a small cell, which can cost more than on a wide face at this coverage. Only a metal atom that is added, bare or in a complex, may bond to spectators, and not if one of its ligands is their like. Any other bond to one counts as another species, and so as another step. Whether such a layer would form, or last at a process's temperature, isn't tested here.", "the_layer_alone_in_rev-vdW-DF2": {"copies_by_their_bonds": {"C to 2 Mo (×4); H to 1 Mo": 1, "C to 1 Mo; C to 2 Mo (×2); C to 3 Mo; H to 1 Mo (×2)": 1}}, "known_errors": ["Against 9 binding energies of H, O and small molecules on Ru, Rh and Ir, derived from measurements, the mean absolute error was 0.33 eV (29% of the mean size) in rev-vdW-DF2, 0.49 (43%) in r²SCAN+rVV10, 0.33 (29%) in optB88-vdW and 0.29 (25%) in RPBE. In rev-vdW-DF2, all of them were too strong. RPBE's error is mostly that of NH₃ and two alkanes, which it binds too weakly or not at all. In rev-vdW-DF2, 7 differences between them of over 0.2 eV (0.61 on average) were 25% off, and 100% had the right sign. So rev-vdW-DF2 missed our pass mark (0.2 eV and 25%, with differences under 50% off and 85% right in sign). Trends between faces are barely tested. No measured case had a halogen, a precursor or a large ligand, or was on Mo or a compound.", "That check is of clean faces. Among spectators only two values were checked, water's binding among O on Ru and CO's barrier to burning among O on Rh (with 0.44 of a layer, against the measured 0.5), and the mean absolute error was 0.18 eV (20% of the mean size) in rev-vdW-DF2, 0.33 (37%) in r²SCAN+rVV10, 0.18 (21%) in optB88-vdW and 0.27 (30%) in RPBE. These are too few for a pass.", "A lower arrangement may exist. A fragment that is no step's reactant has seldom had such a start.", "Of 161 random states and tops on covered faces, a search twice as long from another seed found one lower by over 0.1 eV for 29 (18%), by 1.12 eV at most, and only a higher one for 25. It found one for 1 of the 2 that had none.", "In 14 random cases with no spin in the narrower cells, VASP's r²SCAN+rVV10 gave the saddles' heights over their two ends within 0.008 eV of this program's on average (1.0% of their mean size), and 0.04 eV at worst."], "outcome": "The learned potential PET-MAD found no minimum in which it and the layer both stay whole, with no bond between them that would count here as another species. So DFT didn't run it, which doesn't show that it can't bind.", "its_starts": "it broke up (49 starts); it bonded to a spectator (5 starts); a spectator broke up (2 starts)", "run_times": ["a search for a fragment's layers with the learned potential PET-MAD (114 atoms): 840 s on 16 vCPUs (AMD EPYC).", "anneals by molecular dynamics, and relaxations with a learned potential, and not DFT (84 atoms): 120 s on one shared H100.", "relaxations with a learned potential, and not DFT (84 atoms): 2 s on one shared H100.", "rev-vdW-DF2 relaxation of a slab in our DFT code, 4 runs (84 atoms): 75 to 103 s each on 16 vCPUs (AMD EPYC).", "rev-vdW-DF2 single point on a slab in our DFT code, with a search for lower electronic states (84 atoms): 254 s on 16 vCPUs (AMD EPYC).", "a search for a fragment's poses with the learned potential PET-MAD (71 atoms): 252 s on 16 vCPUs (AMD EPYC).", "a search for a fragment's poses among spectators with the learned potential PET-MAD (91 atoms): 219 s on 16 vCPUs (AMD EPYC)."]}